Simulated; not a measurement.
{"series": "Permittivity and gap: perovskite BaTiO₃ with 6 M for Ba and 6 Hf for Ti in 8 formula units, with its cations in a quasi-random order, stress-free", "what_changes": "M", "about": "These values are gathered from the members' own records, and the series may have further members that aren't given here. A pair of members is compared in the methods that have both. The methods disagree on it if two put it in opposite orders, each by more than any stated margin, and it's otherwise too close to tell if one is within that margin. Signs are counted likewise. A percentage is null where the mean size is within the margin. Agreement between methods doesn't show that they're right.", "quantities": [{"quantity": "1000 over the mean static permittivity", "methods_and_checks": ["DFT in VASP at 0 K, in small ordered cells, from structures that the learned potential PET-MAD proposed. Each functional has its own relaxations. A ferroelectric cell's permittivity is that of one frozen domain. So a dopant or strain that makes it more polar can lower it here, and yet raise it at room temperature, by bringing the Curie point nearer. No such permittivity has a check against measurements. Of the checks against measurements that bear on such cells, r²SCAN+rVV10 passed 2 and missed 1, as the members' records say. It missed the check of changes with doping and alloying. A doped cell is one arrangement in one shape of cell, either of which can decide the sign of a change."], "members": [{"member": "Ca", "note": "As the cell repeats, its remaining Ba and Ti atoms form endless rows of sites under 4 Å apart. Its own record lists a doubt."}, {"member": "Sr", "note": "As the cell repeats, its remaining Ba and Ti atoms form endless rows of sites under 4 Å apart. By formal charges, its ions' shifts give a polarisation in µC/cm² of 8.3 in r²SCAN+rVV10, 10 in PBEsol and 9.6 in the LDA. Its own record lists a doubt."}]}, {"quantity": "the permittivity between fields of ±1 MV/cm along the most polarisable axis", "methods_and_checks": ["DFT in VASP at 0 K, in small ordered cells, from structures that the learned potential PET-MAD proposed. Each functional has its own relaxations. For such cells it has no check against measurements. A doped cell is one arrangement in one shape of cell, either of which can decide the sign of a change."], "members": [{"member": "Ca", "note": "As the cell repeats, its remaining Ba and Ti atoms form endless rows of sites under 4 Å apart. Its own record lists a doubt."}, {"member": "Sr", "note": "As the cell repeats, its remaining Ba and Ti atoms form endless rows of sites under 4 Å apart. Its own record lists a doubt."}]}, {"quantity": "the gap, in eV", "methods_and_checks": ["DFT in VASP at 0 K, in small ordered cells, from structures that the learned potential PET-MAD proposed. Each functional has its own relaxations, but for the hybrids and any G₀W₀, which are on the r²SCAN+rVV10 structures. Of the checks against measurements that bear on such cells, HSE06 passed 1 and missed none, as the members' records say. A doped cell is one arrangement in one shape of cell, either of which can decide the sign of a change."], "members": [{"member": "Ca", "note": "As the cell repeats, its remaining Ba and Ti atoms form endless rows of sites under 4 Å apart. Its own record lists a doubt.", "r²SCAN+rVV10": 3.7, "PBEsol": 3.25, "LDA": 3.21, "HSE06": 4.9, "dielectric-dependent hybrid": 5.26}, {"member": "Sr", "note": "As the cell repeats, its remaining Ba and Ti atoms form endless rows of sites under 4 Å apart. Its own record lists a doubt.", "r²SCAN+rVV10": 3.37, "PBEsol": 2.99, "LDA": 2.96, "HSE06": 4.53, "dielectric-dependent hybrid": 4.89}], "agreement": {"margin": 0.02, "all methods": {"on_each_member's_sign": {"agree": 2, "disagree": 0}, "on_each_pair's_order": {"agree": 1, "disagree": 0}}, "PBEsol against r²SCAN+rVV10": {"on_each_member's_sign": {"agree": 2, "disagree": 0}, "on_each_pair's_order": {"agree": 1, "disagree": 0}, "mean_difference": -0.415, "mean_absolute_difference_as_percent_of_the_mean_size": 11.7, "mean_absolute_difference_in_changes_between_members_as_percent_of_their_mean_size": 21.2}, "LDA against r²SCAN+rVV10": {"on_each_member's_sign": {"agree": 2, "disagree": 0}, "on_each_pair's_order": {"agree": 1, "disagree": 0}, "mean_difference": -0.45, "mean_absolute_difference_as_percent_of_the_mean_size": 12.7, "mean_absolute_difference_in_changes_between_members_as_percent_of_their_mean_size": 24.2}, "HSE06 against r²SCAN+rVV10": {"on_each_member's_sign": {"agree": 2, "disagree": 0}, "on_each_pair's_order": {"agree": 1, "disagree": 0}, "mean_difference": 1.18, "mean_absolute_difference_as_percent_of_the_mean_size": 33.4, "mean_absolute_difference_in_changes_between_members_as_percent_of_their_mean_size": 12.1}, "dielectric-dependent hybrid against r²SCAN+rVV10": {"on_each_member's_sign": {"agree": 2, "disagree": 0}, "on_each_pair's_order": {"agree": 1, "disagree": 0}, "mean_difference": 1.54, "mean_absolute_difference_as_percent_of_the_mean_size": 43.6, "mean_absolute_difference_in_changes_between_members_as_percent_of_their_mean_size": 12.1}}}]}